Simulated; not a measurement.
{"material": "Na(110) on Ti₂N(101) (anti-rutile structure)", "family": "metal films on conducting carbides and nitrides", "design": {"metal": "Na(110)", "substrate": "Ti2N(101)"}, "interface": "Na(110) on Ti₂N(101) (anti-rutile structure)", "metal_structure": "bcc", "model": "A clean film on a clean face, at 0 K. It is strained to a common cell with at least six of its atoms to a layer, and never to a smaller one or a multiple of that, even where the two lattices match, so it usually meets the face at many different sites. The work of adhesion is the work to part them, or twice the metal's surface energy if that is less. The contact angle follows from it by the Young–Dupré equation.", "method": "r²SCAN+rVV10 with PAW at 450 eV, in the DFT code. The learned potential PET-MAD searched for the face's reconstruction and the film's placing, and DFT relaxed the lowest that it found, with the ceramic's lower half held and the film's outer layers rigid. There is no dipole correction. Each material's crystal and surface energy, and an insulator's band edges, were calculated once beforehand, and aren't among this design's timed runs.", "check_against_measurements": {"summary": "The work of adhesion was compared with published wetting, mostly read at second hand (Samsonov 1980, Xiao 1996, Nicholas 1998, Frage 2002, and others). Nearly all is of liquid drops, whose works were divided by 0.78, the median ratio of the liquids' measured tensions to the calculated surface energies. Only six pairs on these crystals were scored, too few for a verdict. Changes between Ag, Cu, Co and Ni on TiN were 0.89 J/m² off, against 1.68 for predicting none. The one change of substrate was 2.7 J/m² off, against a single doubtful angle for Co on ZrN, so the least change is supported only for a change of metal. On TiN and TiC, Ag, Cu, Co and Sn came out 0.5 to 1.2 J/m² too high. Pairs that reacted in the laboratory or were disputed were left out, though some are allowed here, such as Co on TiC. The angle was not scored, and the height is unchecked. Those six are all on the rock salt structure. Two that were found later, Cu on Mo₂C and Ag on Ti₂SnC, were missed by 0.1 and 0.2 J/m². The second was calculated to wet fully, so its value is just twice silver's surface energy. The other structures are unchecked, as are films of Sb, Bi and compounds.", "properties": {"work of adhesion": {"bar": "missed, with an error in a change of 1.30 J/m² where at most 0.45 was allowed, on 4 independent changes where 8 were needed", "least_change_taken_as_resolved": "1.5 J/m²"}}}, "caution": "Some of these results are doubtful; see the notes after them.", "work_of_adhesion_J_per_m2": 0.53, "work_to_part_J_per_m2": 1.11, "work_to_part_before_sides_relax_J_per_m2": 1.3, "work_to_part_by_PET_MAD_J_per_m2": 0.87, "given_back_as_sides_relax_J_per_m2": {"film": 0.16, "ceramic": 0.04}, "contact_angle_degrees": 0, "metal_surface_energy_J_per_m2": 0.26, "ceramic_surface_energy_mean_of_both_faces_J_per_m2": 2.99, "first_layer_above_highest_ceramic_atom_angstrom": 2.26, "first_layer_to_nearest_ceramic_atom": {"Na–Ti": {"least_angstrom": 3.09, "mean_angstrom": 3.21, "film_atoms": 9, "film_atoms_near_the_least": 9, "near_means_within_angstrom": 0.35}, "Na–N": {"least_angstrom": 2.52, "mean_angstrom": 3.08, "film_atoms": 9, "film_atoms_near_the_least": 5, "near_means_within_angstrom": 0.35}}, "in_the_top_angstrom_of_a_cell_of_the_bare_face": "2 Ti and 2 N", "area_angstrom2": 113.8, "film_principal_strains": [0.0564, -0.0447], "angle_as_laid_between_film_shortest_in_plane_bond_and_face_shortest_repeat_degrees": 21.4, "k_mesh": [3, 2, 1], "crystals": ["Ti₂N is indexed in P42/mnm, with a = 4.925 Å, c = 3.019 Å, as DFT relaxed it. It started from the Crystallography Open Database's entry 1100031, which PET-MAD relaxed first."], "structure_relaxed_by_PET_MAD": {"cell_angstrom": [[0.0, 9.85, 0.0], [-11.553, 0.0, 0.0], [0.0, 0.0, 31.229]], "elements": ["Ti", "Ti", "Ti", "Ti", "Ti", "Ti", "Ti", "Ti", "N", "N", "N", "N", "N", "N", "N", "N", "Ti", "Ti", "Ti", "Ti", "Ti", "Ti", "Ti", "Ti", "Ti", "Ti", "Ti", "Ti", "Ti", "Ti", "Ti", "Ti", "N", "N", "N", "N", "N", "N", "N", "N", "Ti", "Ti", "Ti", "Ti", "Ti", "Ti", "Ti", "Ti", "Ti", "Ti", "Ti", "Ti", "Ti", "Ti", "Ti", "Ti", "N", "N", "N", "N", "N", "N", "N", "N", "Ti", "Ti", "Ti", "Ti", "Ti", "Ti", "Ti", "Ti", "Ti", "Ti", "Ti", "Ti", "Ti", "Ti", "Ti", "Ti", "N", "N", "N", "N", "N", "N", "N", "N", "Ti", "Ti", "Ti", "Ti", "Ti", "Ti", "Ti", "Ti", "Na", "Na", "Na", "Na", "Na", "Na", "Na", "Na", "Na", "Na", "Na", "Na", "Na", "Na", "Na", "Na", "Na", "Na", "Na", "Na", "Na", "Na", "Na", "Na", "Na", "Na", "Na", "Na", "Na", "Na", "Na", "Na", "Na", "Na", "Na", "Na"], "positions_angstrom": [[-4.244, 3.407, 5.503], [-10.02, 3.407, 5.503], [-4.244, 8.332, 5.503], [-10.02, 8.332, 5.503], [-1.361, 3.975, 5.5], [-7.138, 3.975, 5.5], [-1.361, 8.9, 5.5], [-7.138, 8.9, 5.5], [-0.214, 2.407, 5.941], [-5.99, 2.407, 5.941], [-0.214, 7.332, 5.941], [-5.99, 7.332, 5.941], [-3.103, 0.056, 5.941], [-8.88, 0.056, 5.941], [-3.103, 4.981, 5.941], [-8.88, 4.981, 5.941], [-1.957, 1.556, 6.743], [-7.734, 1.556, 6.743], [-1.957, 6.48, 6.743], [-7.734, 6.48, 6.743], [-4.846, 0.906, 6.745], [-10.623, 0.906, 6.745], [-4.846, 5.831, 6.745], [-10.623, 5.831, 6.745], [-0.134, 3.438, 7.863], [-5.91, 3.438, 7.863], [-0.134, 8.363, 7.863], [-5.91, 8.363, 7.863], [-3.022, 3.948, 7.863], [-8.798, 3.948, 7.863], [-3.022, 8.873, 7.863], [-8.798, 8.873, 7.863], [-1.834, 2.455, 8.602], [-7.61, 2.455, 8.602], [-1.834, 7.38, 8.602], [-7.61, 7.38, 8.602], [-4.722, 0.007, 8.602], [-10.498, 0.007, 8.602], [-4.722, 4.932, 8.602], [-10.498, 4.932, 8.602], [-3.486, 1.462, 9.362], [-9.263, 1.462, 9.362], [-3.486, 6.386, 9.362], [-9.263, 6.386, 9.362], [-0.598, 1.001, 9.362], [-6.374, 1.001, 9.362], [-0.598, 5.926, 9.362], [-6.374, 5.926, 9.362], [-1.756, 3.457, 10.421], [-7.53, 3.455, 10.416], [-1.758, 8.38, 10.421], [-7.529, 8.378, 10.418], [-4.643, 3.937, 10.428], [-10.422, 3.935, 10.412], [-4.643, 8.858, 10.427], [-10.421, 8.86, 10.413], [-3.406, 2.479, 11.187], [-9.185, 2.467, 11.159], [-3.409, 7.4, 11.188], [-9.182, 7.396, 11.162], [-0.522, 9.842, 11.172], [-6.293, 9.842, 11.176], [-0.52, 4.919, 11.172], [-6.296, 4.916, 11.18], [-5.075, 1.474, 11.94], [-10.859, 1.479, 11.914], [-5.082, 6.396, 11.948], [-10.865, 6.415, 11.909], [-2.193, 0.99, 11.934], [-7.968, 0.982, 11.92], [-2.194, 5.917, 11.937], [-7.977, 5.902, 11.925], [-3.307, 3.418, 13.041], [-9.075, 3.382, 12.987], [-3.312, 8.335, 13.044], [-9.078, 8.323, 12.991], [-0.398, 4.004, 13.015], [-6.213, 3.971, 13.022], [-0.398, 8.928, 13.017], [-6.202, 8.897, 13.013], [-5.036, 2.513, 13.848], [-10.793, 2.522, 13.822], [-5.059, 7.421, 13.862], [-10.781, 7.46, 13.833], [-2.12, 9.802, 13.844], [-7.929, 9.791, 13.822], [-2.116, 4.889, 13.851], [-7.952, 4.854, 13.84], [-0.883, 1.463, 14.339], [-6.676, 1.433, 14.351], [-0.879, 6.411, 14.337], [-6.734, 6.362, 14.362], [-3.768, 1.024, 14.368], [-9.565, 1.014, 14.341], [-3.759, 5.961, 14.378], [-9.642, 5.88, 14.302], [-5.124, 3.705, 16.168], [-3.31, 1.323, 17.709], [-1.701, 8.731, 16.165], [-8.538, 3.713, 16.209], [-7.154, 0.998, 17.603], [-5.198, 8.473, 16.17], [-1.6, 3.93, 16.138], [-11.018, 1.358, 17.512], [-9.338, 8.338, 16.231], [-3.278, 6.194, 18.283], [-1.802, 3.188, 19.956], [-0.843, -0.755, 19.864], [-7.165, 6.256, 18.286], [-5.745, 3.169, 19.884], [-4.753, -0.705, 19.946], [-11.035, 5.955, 17.973], [-9.507, 3.152, 19.928], [-8.677, -0.689, 19.972], [-4.636, 4.567, 22.753], [-3.353, 1.284, 22.753], [-2.069, 7.851, 22.753], [-8.487, 4.567, 22.753], [-7.204, 1.284, 22.753], [-5.92, 7.851, 22.753], [-0.785, 4.567, 22.753], [-11.054, 1.284, 22.753], [-9.771, 7.851, 22.753], [-3.353, 6.209, 25.729], [-2.069, 2.926, 25.729], [-0.785, -0.358, 25.729], [-7.204, 6.209, 25.729], [-5.92, 2.926, 25.729], [-4.636, -0.358, 25.729], [-11.054, 6.209, 25.729], [-9.771, 2.926, 25.729], [-8.487, -0.358, 25.729]]}, "structure_relaxed_by_DFT": {"cell_angstrom": [[0.0, 9.85, 0.0], [-11.553, 0.0, 0.0], [0.0, 0.0, 31.229]], "elements": ["Ti", "Ti", "Ti", "Ti", "Ti", "Ti", "Ti", "Ti", "N", "N", "N", "N", "N", "N", "N", "N", "Ti", "Ti", "Ti", "Ti", "Ti", "Ti", "Ti", "Ti", "Ti", "Ti", "Ti", "Ti", "Ti", "Ti", "Ti", "Ti", "N", "N", "N", "N", "N", "N", "N", "N", "Ti", "Ti", "Ti", "Ti", "Ti", "Ti", "Ti", "Ti", "Ti", "Ti", "Ti", "Ti", "Ti", "Ti", "Ti", "Ti", "N", "N", "N", "N", "N", "N", "N", "N", "Ti", "Ti", "Ti", "Ti", "Ti", "Ti", "Ti", "Ti", "Ti", "Ti", "Ti", "Ti", "Ti", "Ti", "Ti", "Ti", "N", "N", "N", "N", "N", "N", "N", "N", "Ti", "Ti", "Ti", "Ti", "Ti", "Ti", "Ti", "Ti", "Na", "Na", "Na", "Na", "Na", "Na", "Na", "Na", "Na", "Na", "Na", "Na", "Na", "Na", "Na", "Na", "Na", "Na", "Na", "Na", "Na", "Na", "Na", "Na", "Na", "Na", "Na", "Na", "Na", "Na", "Na", "Na", "Na", "Na", "Na", "Na"], "positions_angstrom": [[-4.244, 3.407, 5.503], [-10.02, 3.407, 5.503], [-4.244, 8.332, 5.503], [-10.02, 8.332, 5.503], [-1.361, 3.975, 5.5], [-7.138, 3.975, 5.5], [-1.361, 8.9, 5.5], [-7.138, 8.9, 5.5], [-0.214, 2.407, 5.941], [-5.99, 2.407, 5.941], [-0.214, 7.332, 5.941], [-5.99, 7.332, 5.941], [-3.103, 0.056, 5.941], [-8.88, 0.056, 5.941], [-3.103, 4.981, 5.941], [-8.88, 4.981, 5.941], [-1.957, 1.556, 6.743], [-7.734, 1.556, 6.743], [-1.957, 6.48, 6.743], [-7.734, 6.48, 6.743], [-4.846, 0.906, 6.745], [-10.623, 0.906, 6.745], [-4.846, 5.831, 6.745], [-10.623, 5.831, 6.745], [-0.134, 3.438, 7.863], [-5.91, 3.438, 7.863], [-0.134, 8.363, 7.863], [-5.91, 8.363, 7.863], [-3.022, 3.948, 7.863], [-8.798, 3.948, 7.863], [-3.022, 8.873, 7.863], [-8.798, 8.873, 7.863], [-1.834, 2.455, 8.602], [-7.61, 2.455, 8.602], [-1.834, 7.38, 8.602], [-7.61, 7.38, 8.602], [-4.722, 0.007, 8.602], [-10.498, 0.007, 8.602], [-4.722, 4.932, 8.602], [-10.498, 4.932, 8.602], [-3.486, 1.462, 9.362], [-9.263, 1.462, 9.362], [-3.486, 6.386, 9.362], [-9.263, 6.386, 9.362], [-0.598, 1.001, 9.362], [-6.374, 1.001, 9.362], [-0.598, 5.926, 9.362], [-6.374, 5.926, 9.362], [-1.764, 3.451, 10.426], [-7.534, 3.454, 10.415], [-1.764, 8.374, 10.425], [-7.534, 8.373, 10.418], [-4.649, 3.935, 10.425], [-10.427, 3.939, 10.416], [-4.649, 8.856, 10.424], [-10.426, 8.86, 10.416], [-3.42, 2.474, 11.183], [-9.195, 2.467, 11.155], [-3.423, 7.397, 11.184], [-9.194, 7.389, 11.161], [-0.533, 9.839, 11.168], [-6.305, 9.84, 11.171], [-0.535, 4.918, 11.168], [-6.306, 4.917, 11.176], [-5.102, 1.479, 11.924], [-10.882, 1.483, 11.898], [-5.108, 6.405, 11.936], [-10.886, 6.41, 11.901], [-2.218, 0.982, 11.919], [-7.991, 0.976, 11.902], [-2.223, 5.908, 11.92], [-7.994, 5.899, 11.917], [-3.317, 3.415, 13.04], [-9.091, 3.392, 12.984], [-3.32, 8.333, 13.042], [-9.089, 8.321, 12.991], [-0.418, 3.999, 13.014], [-6.218, 3.969, 13.018], [-0.408, 8.925, 13.018], [-6.22, 8.891, 13.01], [-5.052, 2.504, 13.827], [-10.802, 2.523, 13.797], [-5.07, 7.423, 13.842], [-10.792, 7.454, 13.82], [-2.133, 9.806, 13.83], [-7.944, 9.788, 13.806], [-2.135, 4.894, 13.833], [-7.954, 4.851, 13.829], [-0.931, 1.475, 14.308], [-6.729, 1.424, 14.318], [-0.931, 6.41, 14.308], [-6.768, 6.355, 14.351], [-3.813, 1.022, 14.337], [-9.616, 1.018, 14.305], [-3.816, 5.956, 14.353], [-9.662, 5.9, 14.286], [-5.148, 3.659, 16.133], [-3.306, 1.343, 17.632], [-1.676, 8.776, 16.151], [-8.555, 3.723, 16.172], [-7.167, 0.979, 17.527], [-5.155, 8.456, 16.14], [-1.646, 3.967, 16.124], [-11.011, 1.392, 17.42], [-9.364, 8.339, 16.192], [-3.322, 6.19, 18.243], [-1.749, 3.165, 19.933], [-0.89, -0.734, 19.832], [-7.135, 6.261, 18.227], [-5.7, 3.162, 19.853], [-4.79, -0.669, 19.921], [-11.047, 5.946, 17.954], [-9.449, 3.124, 19.906], [-8.719, -0.681, 19.942], [-4.638, 4.567, 22.777], [-3.354, 1.284, 22.777], [-2.071, 7.85, 22.777], [-8.489, 4.567, 22.777], [-7.205, 1.284, 22.777], [-5.922, 7.85, 22.777], [-0.787, 4.567, 22.777], [-11.056, 1.284, 22.777], [-9.772, 7.85, 22.777], [-3.354, 6.209, 25.754], [-2.071, 2.926, 25.754], [-0.787, -0.358, 25.754], [-7.205, 6.209, 25.754], [-5.922, 2.926, 25.754], [-4.638, -0.358, 25.754], [-11.056, 6.209, 25.754], [-9.772, 2.926, 25.754], [-8.489, -0.358, 25.754]]}, "work_of_adhesion_is_capped": "The calculated work to part is larger than the metal's own work of cohesion, so the work of adhesion is the latter. The work to part is the interface's, and a margin of under about 0.1 J/m² doesn't settle which would break first.", "notes_on_the_results": {"warnings": ["The first layer's atoms have moved sideways against one another by 0.8 Å in rms, so that layer has turned or rearranged under the rest of the film, and the results are for that structure. In PET-MAD this placing takes 0.87 J/m² to part, against a median of 0.86 for all 16.", "In every placing that PET-MAD tried, some atom left its layer, so this interface is not abrupt."]}, "run_times": ["search of a film's placings with PET-MAD (132 atoms): 123 s on 16 vCPUs (AMD EPYC).", "r²SCAN+rVV10 relaxation of a slab, 5 runs (36 to 132 atoms): 31 to 877 s each on 16 vCPUs (Intel Xeon)."]}